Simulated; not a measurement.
{"formula": "Pd2Ag8Au", "space_group": "C2/m", "property": "Bader charges", "method": {"name": "r²SCAN, with Bader's analysis of the density", "program": "our DFT code", "known_error": "In our tests on over 100 crystals, our DFT code's and VASP's mean charges of an element differed by 0.01 e in the median, and by about 0.3 e at most, in perchlorates, where our DFT code's match a calculation with all the electrons."}, "notes": ["A Bader charge is not an oxidation state: in a salt it's usually smaller, and in an alloy it also counts how the atoms share the space.", "Our own script averages the atoms' charges, and gives any maximum of the density on a bond between two like atoms of a non-metal or metalloid to those atoms.", "Electrons between the atoms, as in an electride, count as an atom's unless the density has a maximum there.", "The values leave out spin–orbit coupling."], "structure": {"cell": {"a": 14.638, "b": 4.083, "c": 6.408, "beta": 105.15}, "sites": [["Pd", "4i", 0.2727, 0, 0.364], ["Ag", "4i", 0.094, 0, 0.458], ["Ag", "4i", 0.1829, 0, 0.9102], ["Ag", "4i", 0.3609, 0, 0.8112], ["Ag", "4i", 0.4535, 0, 0.2728], ["Au", "2a", 0, 0, 0]], "relaxed_in": "r²SCAN", "starting_structure": "a calculated one from the Alexandria database"}, "values": {"mean_charges_e": {"Pd": -0.2, "Ag": 0.09, "Au": -0.34}, "mean_basin_volumes_Å3": {"Pd": 17.1, "Ag": 16.4, "Au": 19.7}}, "ground_state": {"method": "r²SCAN", "program": "our DFT code", "energy_above_hull_meV_per_atom": 11, "magnetic_order": "none"}, "run_times": {"this_property": ["Our DFT code, r²SCAN single point with Bader charges (11 atoms, 540 k-points): 21 s on 16 vCPUs (AMD EPYC)."]}}